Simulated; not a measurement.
{"step": "Mo((CH3)3CN)2(N(CH3)2)2* → Mo((CH3)3CN)2(CH3NCH2)(N(CH3)2)* + H*", "face": "tetragonal MoSi₂(110)", "about": "Part of a network of reactions for the thermal atomic layer deposition of MoSi2 on itself. The slab was cut from the crystal at rev-vdW-DF2's lattice (a = 3.215, c = 7.867 Å), and is 6.8 Å thick, with its lowest 50% of atoms held and Mo and Si outermost. In rev-vdW-DF2 its surface energy is 8% above that of the lowest face that was tried, (112), at chemical potentials midway between those of the film's equilibria with its two neighbouring solids. In rev-vdW-DF2's tests of this slab with Cl, CO and an adatom, a finer k-mesh than the energies' moved an energy of adsorption by up to 0.005 eV (0.2%), a wider cell (where the site was the same) by 0.007 eV (0.3%), and more held layers by 0.04 eV (2.1%), where the percentages are of those energies' mean size. The film is taken to be this form of the crystal, though it may grow in another, or be amorphous.", "method": "Plane-wave PAW DFT in our DFT code. rev-vdW-DF2 made the structures and vibrations, from starts that learned potentials proposed, and r²SCAN+rVV10, optB88-vdW and RPBE are single points on those structures. optB88-vdW is close kin to rev-vdW-DF2, so their agreement shows little, and RPBE has no dispersion, so it binds large fragments too weakly. A star marks what is adsorbed. Each fragment is alone in its cell on a clean face, where a film that grows is crowded and rough. Energies are electronic, with no zero-point energy unless they say so. The slab is Mo36Si72, with its lowest 54 atoms held, in a cell of 1.61 nm² by 25 Å, with a dipole correction. Its k-mesh is 2×2 shifted for structures and 3×3 shifted for energies, which are extrapolated from a Gaussian smearing of 0.2 eV. Each energy had a search for lower electronic states. rev-vdW-DF2's also tested for a magnet, and the other methods have spin only where it found one. Wavenumbers are with the slab held still, so by the reduced mass the stretch of a bond to one of its atoms is too low, by up to about half where that atom is much the lighter. Reactants and products are each at their lowest found, and apart, from runs that aren't among those timed here. For a metal complex that any cycle doses, a whole silane, H2, O2, O3 and N2O, that is only among the forms in which it lands from the gas. Free molecules and solids were relaxed in rev-vdW-DF2 too, in cells and meshes of their own, and each method has one cutoff for them and the slab. Atoms count as bonded within 1.22 times the sum of their covalent radii plus 0.1 Å, and hollows of different stacking aren't told apart.", "search": "The learned potential PET-MAD began 18 scans and 40 guesses with the bonds half made, and refined the lowest, which it also tried at 24 other places. Another learned potential climbed from 32 copies of the lowest tops. DFT tried 1 of the lowest paths, and a lower one may exist. Moves between sites and conformers are taken to be faster than the step. One calculator jumped between all these structures, which is the likely cause of any warning on its trajectory's energy.", "known_errors": ["Against 15 barriers of small molecules on Ru, Rh, Ir and NiAl, derived from measurements (three are those of functionals that match molecular beams, one of them RPBE), the mean absolute error was 0.41 eV (46% of the mean size) in rev-vdW-DF2, 0.50 (55%) in r²SCAN+rVV10, 0.35 (39%) in optB88-vdW and 0.16 (18%) in RPBE. On average rev-vdW-DF2 put the 7 from the gas 0.56 eV (77%) too low, the 5 splittings on the surface 0.29 eV (31%) too low and the 3 recombinations 0.28 eV (22%) too high. In rev-vdW-DF2, 29 differences between them of over 0.2 eV (0.87 on average) were 58% off, and 86% had the right sign. So rev-vdW-DF2 missed our pass mark (0.2 eV and 25%, with differences under 50% off and 85% right in sign). RPBE met it. Trends between faces are barely tested. No measured case had a halogen, a precursor or a large ligand, or was on Mo or a silicide.", "In all 26 whole reactions that were checked against tabulated enthalpies (of metal halides, carbonyls and RuO₄), all four methods put the way from the gaseous precursor to the film too far uphill, by a mean 1.6 to 1.9 eV a molecule (47% to 57% of the mean size). Their spread doesn't show this error, and how it's shared among the steps is unknown.", "A random 162 steps were searched again on PET-MAD alone, about three times as hard and from another seed. In rev-vdW-DF2 its top was over 0.1 eV lower (about 14% of a typical barrier) in 24, and that much higher in 11. Only 10 of the lower ones were converged saddles that lead to the products, and those were at most 0.5 eV lower.", "As a test of the program alone, VASP made r²SCAN+rVV10 single points on the same structures for 1099 steps of smaller fragments without spin. Its barriers differed from our DFT code's by a mean 0.004 eV (0.6% of their mean size), and by at most 0.03."], "outcome": "The top is a saddle that was converged on DFT's forces, with a negative curvature along its mode. DFT relaxations from its two sides gave the structures before and after it. Those could stop at 0.05 eV/Å, so either may be a shelf and no true minimum.", "top_above_the_reactants_eV": {"rev-vdW-DF2": 0.38, "r²SCAN+rVV10": 0.42, "optB88-vdW": 0.38, "RPBE": 0.38, "range": "0.04 eV, 10% of their mean size (0.04 eV without RPBE)"}, "top_above_the_free_molecule_eV": {"rev-vdW-DF2": -2.81, "r²SCAN+rVV10": -2.89, "optB88-vdW": -2.9, "RPBE": 0.97, "range": "3.87 eV, 162% of their mean size (0.09 eV without RPBE)", "signs": "differ, but only by RPBE's"}, "reaction_energy_eV": {"rev-vdW-DF2": 0.08, "r²SCAN+rVV10": 0.14, "optB88-vdW": 0.15, "RPBE": 0.18, "range": "0.10 eV, 73% of their mean size (0.07 eV without RPBE)", "signs": "agree"}, "rates": {"about": "By transition-state theory, at kT/h over the highest in free energy of the top and the two sides, with no tunnelling, diffusion or count of equivalent paths. Where two fragments meet, a constant is per site, and is to be multiplied by both coverages. The adsorbate's atoms vibrate harmonically on a rigid slab, with imaginary modes and those under 50 cm⁻¹ raised to that, which understates the entropy of what is loosely bound.", "°C": [200, 300, 400], "forward": {"rev-vdW-DF2_zero_point_change_to_the_top_eV": -0.11, "rev-vdW-DF2_prefactor_over_the_top_at_300_°C_per_s": "7.9e+12", "log10_rate_constant_per_s": {"rev-vdW-DF2": [9.9, 10.5, 10.9], "r²SCAN+rVV10": [9.5, 10.1, 10.6], "optB88-vdW": [10.0, 10.5, 10.9], "RPBE": [9.9, 10.5, 10.9], "range": [0.5, 0.4, 0.3], "range_without_RPBE": [0.5, 0.4, 0.3]}}, "backward": {"rev-vdW-DF2_zero_point_change_to_the_top_eV": 0.08, "rev-vdW-DF2_prefactor_over_the_top_at_300_°C_per_s": "2.2e+12", "log10_rate_constant_per_s": {"rev-vdW-DF2": [8.3, 9.0, 9.5], "r²SCAN+rVV10": [8.4, 9.1, 9.6], "optB88-vdW": [9.1, 9.7, 10.0], "RPBE": [9.3, 9.9, 10.2], "range": [1.0, 0.9, 0.7], "range_without_RPBE": [0.8, 0.7, 0.5]}}, "from_the_gas": {"about": "Of an ideal gas that is trapped at every collision, and then either leaves or takes this step, on 15 sites a nm².", "collisions_per_site_and_s_at_10_Pa": [4500.0, 4100.0, 3700.0], "log10_chance_per_collision": {"rev-vdW-DF2": [0.0, 0.0, 0.0], "r²SCAN+rVV10": [0.0, 0.0, 0.0], "optB88-vdW": [0.0, 0.0, 0.0], "RPBE": [-20.9, -19.2, -17.9], "range": [20.9, 19.2, 17.9], "range_without_RPBE": [0.0, 0.0, 0.0]}}}, "in_rev-vdW-DF2": {"apart": {"Mo((CH3)3CN)2(N(CH3)2)2*": "Mo to 2 Mo and 2 Si; H to 1 Mo; N to 1 Mo (×2)", "Mo((CH3)3CN)2(CH3NCH2)(N(CH3)2)*": "Mo to 2 Mo and 2 Si; C to 1 Mo; N to 1 Mo (×2); H to 1 Mo", "H*": "H to 1 Mo"}, "along_the_path": {"before": {"eV_against_the_top_on_the_structures_mesh": -0.38, "parting_C35–H38_Å": 1.16, "bonded": "Mo to 2 Mo and 2 Si; H to 1 Mo; N to 1 Mo (×2)"}, "top": {"eV_against_the_top_on_the_structures_mesh": 0.0, "parting_C35–H38_Å": 1.83, "bonded": "Mo to 2 Mo and 2 Si; H to 1 Mo (×2); N to 1 Mo (×2)"}, "after": {"eV_against_the_top_on_the_structures_mesh": -0.02, "parting_C35–H38_Å": 2.21, "bonded": "Mo to 2 Mo and 2 Si; H to 1 Mo (×2); N to 1 Mo (×2)"}}, "at_the_top": {"bonds_to_the_slab_Å": {"Mo1–Si(s)": [2.49, 2.7], "Mo1–Mo(s)": [2.96, 3.17], "H5–Mo(s)": [2.09], "N29–Mo(s)": [1.95], "H38–Mo(s)": [1.83], "N43–Mo(s)": [2.22]}, "own_bonds_Å": {"C2–C6": 1.53, "C6–C7": 1.54, "C6–C11": 1.54, "Mo1–N15": 1.77, "C6–N15": 1.45, "C16–C20": 1.54, "C20–C21": 1.54, "C20–C25": 1.54, "Mo1–N29": 2.13, "C20–N29": 1.5, "Mo1–N34": 2.26, "C30–N34": 1.47, "N34–C35": 1.3, "Mo1–N43": 2.33, "C39–N43": 1.47, "N43–C44": 1.47}, "bader_charge_e": -0.77, "bader_charges_e": {"Mo1": 1.5, "C2": 0.0, "C6": 0.38, "C7": 0.02, "C11": 0.03, "N15": -1.01, "C16": 0.01, "C20": 0.34, "C21": 0.02, "C25": 0.02, "N29": -1.06, "C30": 0.33, "N34": -1.16, "C35": 0.59, "C39": 0.31, "N43": -1.07, "C44": 0.32}, "work_function_eV": {"clean": 4.45, "with_it": 3.52}, "d_band_centre_of_the_bonded_atoms_when_clean_eV": -0.11, "largest_move_of_a_slab_atom_Å": 0.34, "wavenumbers_cm-1": "316i 49 67 75 79 88 109 112 127 131 144 151 165 176 184 197 201 216 218 226 240 242 248 258 260 276 281 287 295 303 305 318 338 352 359 364 392 393 417 422 438 488 505 507 519 526 533 560 578 589 756 770 789 876 884 891 893 902 910 916 931 950 974 984 989 1002 1005 1016 1066 1076 1083 1092 1099 1115 1139 1160 1176 1180 1182 1187 1193 1198 1263 1306 1326 1329 1338 1359 1362 1371 1390 1393 1403 1407 1409 1411 1422 1423 1425 1426 1429 1433 1435 1437 1439 1441 1446 1450 1461 1468 1470 1548 2648 2857 2863 2909 2922 2924 2929 2937 2939 2947 2962 2964 2972 2978 2981 2987 2996 3003 3012 3019 3025 3033 3037 3039 3044 3051 3058 3078 3107", "structure_Å": "Mo1 0.00 0.00 2.21; C2 3.64 -1.52 2.78; H3 4.50 -2.02 3.26; H4 3.94 -0.52 2.46; H5 3.37 -2.21 1.92; C6 2.42 -1.50 3.71; C7 2.03 -2.96 4.01; H8 1.19 -3.02 4.72; H9 1.75 -3.47 3.08; H10 2.89 -3.48 4.45; C11 2.80 -0.79 5.03; H12 3.57 -1.37 5.56; H13 3.19 0.22 4.84; H14 1.91 -0.71 5.68; N15 1.31 -0.79 3.11; C16 -1.37 -3.89 3.27; H17 -0.29 -3.94 3.07; H18 -1.89 -4.44 2.47; H19 -1.58 -4.41 4.21; C20 -1.87 -2.44 3.34; C21 -1.44 -1.84 4.70; H22 -1.67 -2.57 5.50; H23 -1.99 -0.92 4.92; H24 -0.37 -1.62 4.72; C25 -3.41 -2.48 3.34; H26 -3.81 -2.92 2.42; H27 -3.85 -1.48 3.46; H28 -3.75 -3.11 4.18; N29 -1.34 -1.66 2.17; C30 -1.51 1.61 4.64; H31 -2.14 1.12 5.41; H32 -0.46 1.51 4.96; H33 -1.77 2.68 4.61; N34 -1.70 0.96 3.34; C35 -2.94 0.87 2.95; H36 -3.76 1.22 3.60; H37 -3.21 0.15 2.19; H38 -3.42 2.14 1.72; C39 0.22 3.28 2.86; H40 0.26 3.26 3.96; H41 -0.83 3.29 2.54; H42 0.69 4.23 2.55; N43 0.94 2.13 2.29; C44 2.25 2.13 2.97; H45 2.77 3.10 2.81; H46 2.11 2.00 4.06; H47 2.89 1.33 2.60; Si(s) 1.11 -0.53 0.05; Si(s) -1.28 0.89 0.01; Mo(s) -1.27 -1.80 0.23; Mo(s) 1.03 2.10 0.07; Mo(s) 3.33 -1.81 -0.13; Mo(s) -3.52 2.15 -0.10"}}, "notes": ["Whatever has over nine atoms other than H is in a wider cell than the rest. Each energy is taken against its own cell's clean slab.", "In RPBE the reactant lies above the free molecule at this structure, so that method's rates here mean little."], "run_times": ["a search for a fragment's poses with the learned potential PET-MAD (155 atoms): 3,640 s on 16 vCPUs (AMD EPYC).", "a search for a step's saddles with the learned potential PET-MAD (155 atoms): 3,450 s on 16 vCPUs (AMD EPYC).", "rev-vdW-DF2 search for a saddle and its ends in our DFT code, with the learned potential PET-MAD choosing the steps (155 atoms): 699 s on 16 vCPUs (AMD EPYC).", "rev-vdW-DF2 relaxation of a slab in our DFT code (108 atoms): 53 s on 16 vCPUs (Intel Xeon).", "rev-vdW-DF2 single point on a slab in our DFT code, with a search for lower electronic states, 3 runs (108 to 155 atoms): 39 to 1,423 s each on 16 vCPUs (AMD EPYC, Intel Xeon).", "r²SCAN+rVV10 single point on a slab in our DFT code, with a search for lower electronic states, 2 runs (108 to 155 atoms): 594 to 1,092 s each on 16 vCPUs (Intel Xeon).", "optB88-vdW single point on a slab in our DFT code, with a search for lower electronic states, 2 runs (108 to 155 atoms): 76 to 86 s each on 16 vCPUs (AMD EPYC).", "RPBE single point on a slab in our DFT code, with a search for lower electronic states, 2 runs (108 to 155 atoms): 73 to 95 s each on 16 vCPUs (AMD EPYC, Intel Xeon).", "searches for saddles and their ends with a learned potential, and not DFT (155 atoms): 25 s on one shared H100.", "rev-vdW-DF2 force constants of an adsorbate by finite differences in our DFT code, 8 runs (155 atoms): 703 to 1,720 s each on 16 vCPUs (AMD EPYC, Intel Xeon)."]}